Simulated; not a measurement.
{"material": "amorphous Ge₂₀Se₇₁S₉", "family": "selector and phase-change alloys", "design": {"base": "Se", "second": "Ge", "second_percent": 20, "third": "S", "third_percent": 9, "fourth": null, "fourth_percent": 0}, "nominal_atomic_percent": {"Ge": 20.0, "S": 9.0, "Se": 71.0}, "method": "One cell of this glass, which learned potentials quenched from the melt and DFT then relaxed. One cell's values scatter about the glass's. The melts were cooled under a load, which was chosen to bring six trial glasses near their measured densities. So fast a quench leaves more disorder than a real glass has, and the composition may really crystallise or unmix. VASP then calculated the cells in r²SCAN+rVV10 at one k-point, without spin. A cell counts as relaxed if no force is over 0.15 eV/Å. A learned potential proposes how the ions follow a strain or a field, and directions in which it slides are pinned. That can leave one cell's modulus a fifth too high. The moduli are Voigt's averages, an upper bound. Neighbours are counted within 0.4 Å of the sum of their covalent radii but not across four-membered rings, and their means are over the atoms. The mean bond length averages each kind of bond's median. The formation energy is from the elements' crystals and molecules, whose runs had their own cutoff and k-meshes, with no correction. The electrons' responses are plain r²SCAN's. The spectrum is of independent electrons on a finer mesh, with the empty bands raised by HSE06's shift. Tauc's line is fitted where α is 100,000 to 400,000 per cm. The index is at 1550 nm, from that spectrum alone. The index leaves out the defects' absorption, below the Tauc gap or under 0.25 eV in r²SCAN. A nearly gapless cell's index can be a fifth from the others'.", "check_against_measurements": {"summary": "Against measurements on chalcogenide films and glasses, this method's mean error, and its root-mean-square error in a change, were: density 3% low and 4% (32 cases, and 1 with no value); Young's modulus 14% low and 20% (32 cases); index 7% high and 11% (18 cases); dielectric constant κ 4% high and 24% (8 cases, and 2 with no value); Tauc gap 22% low and 29% (27 cases). Over amorphous materials of all sorts, they were 1% high and 2% for 50 bond lengths, and 1% high and 13% for 53 coordination numbers. Between like materials the Tauc gap did no better than predicting no change. There were too few cases to judge dielectric constant κ. No formation energy or thermal conductivity was compared.", "properties": {"density": {"bar": "met", "least_change_taken_as_resolved": "10%"}, "Young's modulus": {"bar": "missed, with an error in a change of 20%, against a bar of 13% and 44% for predicting no change", "least_change_taken_as_resolved": "22%"}, "refractive index": {"bar": "missed, with an error in a change of 11%, against a bar of 3.5% and 22% for predicting no change", "least_change_taken_as_resolved": "13%"}, "mean bond length": {"bar": "missed, with an error in a change of 2.7% among films, against a bar of 2% and 22% for predicting no change", "least_change_taken_as_resolved": "4%"}, "mean coordination number": {"bar": "missed, with an error in a change of 13% (15% among films), against a bar of 10% and 69% for predicting no change", "least_change_taken_as_resolved": "17%"}}, "failed": {"Tauc gap, between like materials": "an error in a change of 29%, against a bar of 9% and 24% for predicting no change"}}, "atoms_in_the_cell": {"Ge": 20, "S": 9, "Se": 71}, "density_g_per_cm3": 4.012, "youngs_modulus_gpa": 12.579, "mean_coordination": 2.4, "mean_bond_length_angstrom": 2.354, "formation_energy_ev_per_atom": -0.102, "static_dielectric_constant": 7.221, "refractive_index": 2.415, "tauc_gap_ev": 1.885, "bulk_modulus_gpa": 10.828, "shear_modulus_gpa": 4.815, "electronic_dielectric_constant": 5.869, "hse06_gap_between_levels_at_gamma_ev": 2.114, "failures": [], "structure_from_the_learned_potential": {"cubic_cell_side_angstrom": 14.484, "positions_angstrom": {"Ge": [[6.8, 1.453, 10.896], [1.046, 14.292, 12.035], [7.887, 0.036, 8.449], [7.817, 0.049, 1.729], [0.604, 11.639, 1.26], [14.472, 2.922, 8.026], [7.869, 13.448, 5.286], [7.654, 9.462, 13.037], [5.206, 1.578, 1.761], [13.436, 2.66, 12.921], [10.238, 4.962, 1.901], [13.394, 12.159, 4.166], [10.906, 1.555, 0.792], [0.108, 7.329, 11.736], [3.972, 12.729, 5.725], [4.507, 8.568, 5.645], [2.659, 7.165, 10.12], [6.938, 6.187, 5.8], [11.988, 3.135, 9.547], [9.449, 7.968, 1.691]], "S": [[12.941, 11.786, 0.621], [14.384, 6.98, 6.315], [12.236, 12.672, 7.431], [14.15, 8.472, 0.346], [9.532, 5.559, 9.373], [12.771, 1.475, 8.299], [10.142, 3.848, 8.466], [7.273, 2.079, 2.534], [13.748, 4.493, 9.45]], "Se": [[11.507, 8.394, 10.296], [13.045, 5.317, 5.972], [3.18, 5.821, 8.26], [13.333, 13.309, 12.13], [11.353, 3.687, 3.58], [9.289, 6.074, 5.4], [13.764, 4.773, 13.962], [2.051, 6.034, 12.126], [13.689, 11.642, 10.488], [4.673, 3.052, 14.471], [13.19, 1.103, 0.232], [8.09, 6.012, 1.649], [2.212, 14.38, 14.086], [5.829, 12.551, 11.638], [0.146, 3.581, 5.746], [5.873, 1.241, 8.736], [11.414, 2.427, 11.711], [2.878, 9.612, 7.009], [5.769, 6.163, 3.707], [3.692, 6.536, 4.765], [7.011, 3.292, 13.933], [5.634, 13.776, 1.275], [8.954, 0.495, 10.497], [11.558, 6.925, 1.958], [5.662, 14.377, 5.371], [2.421, 12.063, 14.319], [1.284, 9.34, 1.567], [6.424, 8.157, 6.977], [9.894, 8.33, 5.288], [7.462, 11.817, 13.266], [9.911, 10.142, 10.361], [10.663, 1.485, 3.165], [12.618, 6.137, 12.434], [8.263, 11.434, 6.437], [8.924, 13.059, 3.211], [3.408, 11.444, 3.792], [7.381, 12.176, 8.491], [8.773, 9.356, 3.506], [14.432, 9.414, 12.845], [12.041, 13.679, 5.444], [0.344, 7.767, 4.205], [6.834, 3.711, 11.653], [2.814, 1.69, 6.555], [4.199, 9.237, 12.734], [12.133, 10.941, 2.499], [14.294, 10.617, 5.75], [2.371, 13.134, 10.442], [7.943, 8.948, 10.708], [0.536, 12.848, 8.976], [9.393, 14.433, 14.402], [12.223, 10.55, 6.877], [4.447, 11.277, 7.589], [0.179, 5.935, 2.805], [10.184, 3.656, 14.428], [5.91, 8.042, 13.816], [2.261, 5.148, 1.872], [5.438, 0.209, 12.416], [9.743, 9.19, 14.156], [1.887, 2.852, 1.975], [0.713, 13.191, 3.045], [4.382, 8.805, 10.457], [9.035, 0.668, 6.489], [3.487, 1.865, 3.383], [0.957, 2.169, 11.741], [0.528, 8.068, 9.524], [1.982, 14.021, 6.114], [6.251, 4.218, 7.011], [10.731, 7.215, 8.434], [5.389, 5.136, 8.936], [2.096, 2.094, 8.735], [5.287, 10.065, 3.93]]}}, "structure_relaxed_by_dft": {"cubic_cell_side_angstrom": 14.489, "positions_angstrom": {"Ge": [[6.887, 1.458, 10.902], [1.09, 14.287, 12.077], [7.896, 0.02, 8.417], [7.809, 0.046, 1.726], [0.57, 11.631, 1.263], [0.096, 2.909, 8.071], [7.807, 13.378, 5.257], [7.739, 9.482, 13.062], [5.17, 1.562, 1.785], [13.463, 2.682, 12.908], [10.237, 4.99, 1.9], [13.328, 12.125, 4.144], [10.917, 1.574, 0.776], [0.123, 7.442, 11.741], [3.88, 12.742, 5.715], [4.472, 8.62, 5.607], [2.656, 7.181, 10.062], [6.827, 6.179, 5.777], [12.043, 3.148, 9.526], [9.548, 8.041, 1.731]], "S": [[12.921, 11.857, 0.595], [14.326, 6.943, 6.358], [12.214, 12.62, 7.446], [14.047, 8.512, 0.348], [9.667, 5.628, 9.434], [12.826, 1.494, 8.261], [10.192, 3.927, 8.475], [7.251, 2.065, 2.556], [13.814, 4.5, 9.466]], "Se": [[11.554, 8.482, 10.358], [13.094, 5.207, 5.982], [2.991, 5.729, 8.232], [13.374, 13.334, 12.096], [11.296, 3.699, 3.601], [9.199, 6.034, 5.447], [13.82, 4.813, 13.928], [2.082, 6.175, 12.155], [13.719, 11.655, 10.446], [4.605, 3.084, 0.046], [13.201, 1.124, 0.218], [8.142, 6.129, 1.567], [2.256, 14.338, 14.141], [5.77, 12.55, 11.78], [0.31, 3.57, 5.787], [5.889, 1.218, 8.769], [11.441, 2.476, 11.695], [2.82, 9.62, 6.985], [5.764, 6.276, 3.625], [3.628, 6.663, 4.576], [6.951, 3.312, 13.979], [5.625, 13.768, 1.268], [9.036, 0.512, 10.43], [11.612, 6.917, 2.065], [5.623, 14.348, 5.399], [2.425, 12.01, 14.358], [1.187, 9.327, 1.59], [6.321, 8.1, 7.027], [9.891, 8.272, 5.404], [7.395, 11.797, 13.425], [9.943, 10.218, 10.271], [10.658, 1.494, 3.139], [12.663, 6.198, 12.449], [8.293, 11.412, 6.462], [8.879, 13.002, 3.178], [3.374, 11.452, 3.771], [7.369, 12.171, 8.49], [8.855, 9.363, 3.604], [14.327, 9.511, 12.867], [11.825, 13.492, 5.432], [0.339, 7.717, 4.248], [6.863, 3.72, 11.686], [2.899, 1.716, 6.632], [4.376, 9.298, 12.536], [12.076, 10.956, 2.44], [14.305, 10.634, 5.737], [2.417, 13.109, 10.491], [7.986, 9.035, 10.721], [0.619, 12.829, 8.977], [9.4, 14.442, 14.403], [12.318, 10.477, 7.003], [4.336, 11.321, 7.601], [0.215, 5.919, 2.786], [10.185, 3.676, 14.436], [5.966, 8.022, 13.723], [2.268, 5.018, 1.91], [5.542, 0.258, 12.46], [9.82, 9.352, 14.24], [1.836, 2.733, 1.961], [0.671, 13.185, 3.075], [4.525, 8.67, 10.293], [8.96, 0.656, 6.41], [3.408, 1.684, 3.369], [0.995, 2.165, 11.768], [0.558, 8.151, 9.5], [1.941, 14.125, 6.059], [5.995, 4.173, 6.805], [11.036, 7.189, 8.507], [5.152, 4.897, 8.83], [2.148, 1.988, 8.829], [5.323, 10.152, 3.964]]}}, "run_times": ["melt and quench on a learned NEP in LAMMPS, and an anneal on PET-MAD-S 1.6, 6 runs (100 atoms): 1,086 to 1,399 s each on 4 vCPUs (AMD EPYC).", "r²SCAN+rVV10 relaxation in VASP, 6 runs (100 atoms): 404 to 1,556 s each on 16 vCPUs (AMD EPYC).", "r²SCAN response to a field in VASP, 4 runs (100 atoms): 1,116 to 2,607 s each on 16 vCPUs (AMD EPYC, Intel Xeon).", "r²SCAN+rVV10 force constants in VASP, 4 runs (100 atoms): 572 to 783 s each on 16 vCPUs (AMD EPYC, Intel Xeon).", "r²SCAN+rVV10 elastic constants in VASP, 6 runs (100 atoms): 791 to 1,414 s each on 16 vCPUs (AMD EPYC, Intel Xeon).", "HSE06 levels in VASP, 4 runs (100 atoms): 159 to 232 s each on 16 vCPUs (AMD EPYC, Intel Xeon).", "r²SCAN optical spectrum in VASP, 4 runs (100 atoms): 421 to 996 s each on 16 vCPUs (AMD EPYC, Intel Xeon)."]}